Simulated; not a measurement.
{"formula": "CaZn2P2", "space_group": "P-3m1", "property": "spin–orbit splittings at the band edges", "method": {"name": "r²SCAN with spin–orbit coupling", "program": "dft", "known_error": "In our tests on 11 semiconductors with no atom heavier than tellurium, r²SCAN's split-off energies were typically 5% under the measured ones (in Carrier and Wei, arXiv:cond-mat/0403409), while its gaps are usually too narrow, and its spin splittings have had only one test against measurement (Sakano et al., arXiv:1205.3005)."}, "notes": ["The bands, and so the gap, were made self-consistent with spin–orbit coupling, with no atom moved.", "The crystal has an inversion, which with time reversal keeps every level twofold, so no band's spins are split.", "The remaining notes are on the crystal's structure and ground state.", "The gap in r²SCAN is typically 20 to 30% too narrow, by our tests."], "values": {"r²SCAN_gap_without_the_coupling_eV": 1.11, "r²SCAN_gap_with_the_coupling_eV": 1.1, "valence_top_at": "Γ", "conduction_bottom_at": "M", "valence_spin_splitting_meV": 0, "valence_spin_splitting_coefficient_α_eV_Å": 0, "conduction_spin_splitting_meV": 0, "conduction_spin_splitting_coefficient_α_eV_Å": 0}, "structure": {"cell": {"a": 4.014, "c": 6.811}, "sites": [["Ca", "1a", 0, 0, 0], ["Zn", "2d", "1/3", "2/3", 0.3668], ["P", "2d", "1/3", "2/3", 0.7366]], "relaxed_in": "r²SCAN", "starting_structure": "a measured one from the Crystallography Open Database"}, "ground_state": {"method": "r²SCAN", "program": "dft", "energy_above_hull_meV_per_atom": 0, "magnetic_order": "none"}, "notes_on_the_results": {"notes": ["Without the coupling, the valence edge at Γ has three levels within 101 meV. With it, the second pair of levels there lies 26 meV lower than the first, and the third 122 meV lower. The closest fit to one threefold level has a split-off energy of 46 meV. That doesn't count as a value, since unrelated levels can fit so small an energy by chance.", "Without the coupling, the conduction edge isn't a threefold level that lies clear of the other bands, so it gets no split-off energy."]}, "run_times": {"this_property": ["r²SCAN+SOC single point with band energies (5 atoms, 144 k-points, with a search for the band edges): 10 s on 16 vCPUs (AMD EPYC)."]}}